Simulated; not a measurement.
{"formula": "Hf6CoP2", "space_group": "P-62m", "property": "plasma frequency and Fermi velocity", "method": {"name": "r²SCAN", "program": "The DFT code and BoltzTraP2 26.3.1", "known_error": "In our tests on 28 metals, its plasma frequencies missed the measured ones by 13% in the median and were mostly too high, most of all in the magnets Fe and FeSn, at 1.7 and 2.6 times the measured."}, "notes": ["BoltzTraP2 interpolated the bands from 120 irreducible k-points. The sums over the Fermi surface are at 300 K, without spin–orbit coupling. The plasma frequency is Drude's, unscreened. All electrons are taken to have one mean free path λ, which isn't calculated. Correlations that make electrons heavier are left out.", "The remaining notes are on the crystal's structure and ground state.", "r²SCAN puts the magnetic metals Cr, Fe and Co too low in energy beside many of their compounds, so one that has been made can seem unstable, most of all where that element is among its competing phases."], "structure": {"cell": {"a": 7.3, "c": 3.476}, "sites": [["Hf", "3f", 0.4127, 0, 0], ["Hf", "3g", 0.75, 0, 0.5], ["Co", "1a", 0, 0, 0], ["P", "2d", "1/3", "2/3", 0.5]], "relaxed_in": "r²SCAN", "starting_structure": "a calculated one from the Open Quantum Materials Database"}, "values": {"plasma_frequency_eV": 3.58, "rms_fermi_velocity_1e5_m_per_s": 3.94, "resistivity_times_mean_free_path_1e-16_ohm_m2": 15.3, "lowest_plasma_frequency_eV": 2.13, "highest_plasma_frequency_eV": 5.42, "resistivity_times_mean_free_path_along_best_axis_1e-16_ohm_m2": 6.86, "resistivity_times_mean_free_path_along_worst_axis_1e-16_ohm_m2": 40.1}, "ground_state": {"method": "r²SCAN", "program": "dft", "energy_above_hull_meV_per_atom": 49, "magnetic_order": "none"}, "notes_on_the_results": {"notes": ["The plasma frequency is 2.13 eV in the ab plane and 5.42 along c, with a root mean square of 3.58. On their own k-mesh, these sums have 0.56 states per eV and atom at the Fermi level.", "The resistivity times λ is 40.1 × 10⁻¹⁶ Ω m² in the ab plane and 6.86 along c, with a harmonic mean of 15.3."]}, "run_times": {"this_property": ["r²SCAN single point with band energies, 2 runs (9 atoms, 396 k-points): 30 s (bands at 56 k-points) and 47 s (bands at 120 k-points) on 4 vCPUs (AMD EPYC).", "r²SCAN single point with band energies (9 atoms, 396 k-points, bands at 320 k-points): 33 s on 16 vCPUs (AMD EPYC).", "BoltzTraP2, band interpolation and Boltzmann transport, 2 runs (9 atoms, 7 bands): 3 s (120 irreducible k-points) and 5 s (56 irreducible k-points) on 4 vCPUs (AMD EPYC).", "Together these used 14 vCPU-minutes."]}}